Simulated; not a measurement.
{"formula": "Y2AuGa3", "space_group": "Fmmm", "property": "Bader charges", "method": {"name": "r²SCAN, with Bader's analysis of the density", "program": "our DFT code", "known_error": "In our tests on over 100 crystals, our DFT code's and VASP's mean charges of an element differed by 0.01 e in the median, and by about 0.3 e at most, in perchlorates, where our DFT code's match a calculation with all the electrons."}, "notes": ["Sites are numbered by element in the order of the structure's list, and are given only where an element's atoms differ by 0.05 e or more.", "A Bader charge is not an oxidation state: in a salt it's usually smaller, and in an alloy it also counts how the atoms share the space.", "Our own script averages the atoms' charges, and gives any maximum of the density on a bond between two like atoms of a non-metal or metalloid to those atoms.", "Electrons between the atoms, as in an electride, count as an atom's unless the density has a maximum there.", "The values leave out spin–orbit coupling."], "structure": {"cell": {"a": 7.566, "b": 8.719, "c": 15.135}, "sites": [["Y", "8f", 0.25, 0.25, 0.25], ["Y", "8g", 0.2427, 0, 0], ["Au", "8i", 0, 0, 0.1686], ["Ga", "8i", 0, 0, 0.337], ["Ga", "16m", 0, 0.2463, 0.4178]], "relaxed_in": "r²SCAN", "starting_structure": "a calculated one from the Alexandria database"}, "values": {"mean_charges_e": {"Y": 1.7, "Au": -1.52, "Ga": -0.63}, "charges_of_unlike_sites_e": {"Y1": 1.74, "Y2": 1.66}, "mean_basin_volumes_Å3": {"Y": 16.1, "Au": 27.8, "Ga": 21.6}}, "ground_state": {"method": "r²SCAN", "program": "our DFT code", "energy_above_hull_meV_per_atom": 29, "magnetic_order": "none"}, "run_times": {"this_property": ["Our DFT code, r²SCAN single point with Bader charges (12 atoms, 400 k-points): 17 s on 16 vCPUs (Intel Xeon)."]}}